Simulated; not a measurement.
{"formula": "SrRe2O8", "space_group": "P-3m1", "property": "relaxed structure and formation energy", "method": {"name": "r²SCAN+rVV10", "program": "our DFT code", "known_error": "On layered crystals in our tests, it missed measured formation enthalpies by 0.08 eV per atom and volumes by 1.9% on average. Its competing phases and elements may have used any of our builds. Put on one zero, their energies agreed within 0.13 meV per atom in nine of ten, but about one magnetic run in fifty ended in another state."}, "notes": ["The values with spin–orbit coupling rest on a further run, with no atom moved. All the others leave it out. In our tests on six compounds, our DFT code and VASP differed by 0.01 eV per atom on average in the coupling's effect on the formation energy.", "The hull is built from a list of measured and predicted phases of these elements, in the same method. Most of those were relaxed by a learned potential and then loosely by DFT, which in a few left the potential's cell as it was.", "In our tests the cohesive energies of 22 transition metals missed by 0.4 eV per atom on average, and a compound carries its elements' errors in proportion.", "A label such as O1 counts that element's sites, in the structure's order.", "The formation energy is relative to fcc Sr (ferromagnetic in r²SCAN+rVV10, unlike the real metal; the moments lower that metal by about 8 meV per Sr atom), hcp Re and O₂ molecules.", "The gap in r²SCAN+rVV10 is typically 20 to 30% too narrow, by our tests."], "caution": "Some of these results are doubtful; see the notes after them.", "values": {"formation_energy_eV_per_atom": -2.166, "energy_above_hull_meV_per_atom": 32, "cohesive_energy_eV_per_atom": 5.87, "band_gap_eV": 4.42, "gap_is_direct": true, "least_direct_gap_eV": 4.42, "density_g_per_cm3": 5.4, "volume_Å3_per_atom": 16.44, "magnetic_order": "none", "formation_energy_with_spin_orbit_eV_per_atom": -2.153, "band_gap_with_spin_orbit_eV": 4.4, "least_direct_gap_with_spin_orbit_eV": 4.4, "dimensions_of_bonding": 2, "is_polar": false, "nearest_neighbours_Å": {"Re–O": 1.71, "Sr–O": 2.49}, "neighbours": {"Sr": "6 O at 2.49 Å [SrO₆ octahedron, angles 83 to 97°]", "Re": "4 O (1 at 1.71 and 3 at 1.73 Å) [ReO₄ tetrahedron]", "O1": "1 Re at 1.71 Å", "O2": "1 Re at 1.73 Å and 1 Sr at 2.49 Å"}, "shortest_distances_of_other_pairs_Å": {"Re–Re": 4.0}, "lowest_mixture_of_other_formulas": [{"formula": "Re2O7", "space_group": "P2_12_12_1", "share_of_atoms": 0.654, "formation_energy_eV_per_atom": -1.647, "structure_is_from": "the Materials Project"}, {"formula": "Sr5Re2O12", "space_group": "R-3c", "share_of_atoms": 0.345, "formation_energy_eV_per_atom": -2.733, "structure_is_from": "the Materials Project"}], "energy_above_that_mixture_meV_per_atom": -144}, "measured": ["Measured on Sr(ReO4)2 (phase not stated): density 4.95 g/cm³."], "structure": {"cell": {"a": 6.567, "c": 4.841}, "sites": [["Sr", "1a", 0, 0, 0], ["Re", "2d", "1/3", "2/3", 0.3692], ["O", "2d", "1/3", "2/3", 0.7226], ["O", "6i", 0.1883, 0.8117, 0.2606]], "relaxed_in": "r²SCAN+rVV10", "before_relaxation": {"source": "a calculated one, made by putting other elements into a structure from the Materials Project or the Crystallography Open Database and relaxing it with the learned potential PET-OMat", "space_group": "P-3m1", "cell": {"a": 6.527, "c": 6.75}, "sites": [["Sr", "1a", 0, 0, 0], ["Re", "2d", "1/3", "2/3", 0.2866], ["O", "2d", "1/3", "2/3", 0.5435], ["O", "6i", 0.1867, 0.8133, 0.2002]]}}, "notes_on_the_results": {"notes": ["DFT reaches this structure both by itself and after a learned potential has taken the relaxation's first steps. No distortion of lower symmetry was looked for, except any that an order of spins or orbitals brings, so the crystal may be unstable against one.", "The crystal's relaxation moved far from the starting structure.", "Through its 6 O, Sr shares corners with 6 Re. Through its 4 O, Re shares corners with 3 Sr.", "The strongest bonds, judged by their lengths, form layers, and the shortest contact between those is O–O at 3.08 Å.", "The crystal lies 32 meV per atom above another structure of this formula, one built by analogy with a form of SrTc₂O₈, in space group R-3. That structure has a formation energy of −2.198 eV per atom and 15.7 Å³ per atom, and is listed with 11 atoms in its primitive cell. On its own mesh of k-points, that structure's gap is 4.4 eV in r²SCAN+rVV10.", "No moments survive from a start with parallel spins.", "The band gap is direct, at A."]}, "run_times": {"relaxation_and_ground_state": ["Our DFT code, r²SCAN+rVV10 single point, 3 runs (11 atoms): from 7 s (36 k-points) to 18 s (48 k-points, spin-polarised) on 4 vCPUs (Intel Xeon), summing to 39 s.", "Our DFT code, r²SCAN+rVV10 relaxation, 3 runs (11 atoms): from 13 s (36 k-points, 6 steps) to 29 s (3×3×3 k-mesh, 11 steps) on 4 vCPUs (Intel Xeon), summing to 68 s.", "Our DFT code, r²SCAN+rVV10 relaxation (11 atoms, 243 k-points, 2 steps): 8 s on 16 vCPUs (AMD EPYC).", "Our DFT code, r²SCAN+rVV10 single point with band energies, 3 runs (11 atoms, 60 k-points): from 6 s (bands at 12 k-points) to 16 s (bands at 70 k-points) on 4 vCPUs (Intel Xeon), summing to 37 s.", "Our DFT code, r²SCAN+rVV10+SOC single point with band energies (11 atoms, 36 k-points, bands at 9 k-points): 7 s on 16 vCPUs (Intel Xeon).", "Together these used 14 vCPU-minutes."]}}